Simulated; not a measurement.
{"formula": "Sr2CaAu4Sn3", "space_group": "P-4m2", "property": "Bader charges", "method": {"name": "r²SCAN, with Bader's analysis of the density", "program": "our DFT code", "known_error": "In our tests on over 100 crystals, our DFT code's and VASP's mean charges of an element differed by 0.01 e in the median, and by about 0.3 e at most, in perchlorates, where our DFT code's match a calculation with all the electrons."}, "notes": ["Sites are numbered by element in the order of the structure's list, and are given only where an element's atoms differ by 0.05 e or more.", "A Bader charge is not an oxidation state: in a salt it's usually smaller, and in an alloy it also counts how the atoms share the space.", "Our own script averages the atoms' charges, and gives any maximum of the density on a bond between two like atoms of a non-metal or metalloid to those atoms.", "Electrons between the atoms, as in an electride, count as an atom's unless the density has a maximum there.", "The values leave out spin–orbit coupling."], "values": {"mean_charges_e": {"Sr": 1.44, "Ca": 1.36, "Au": -1.13, "Sn": 0.1}, "charges_of_unlike_sites_e": {"Au1": -0.91, "Au2": -0.89, "Au3": -1.36, "Sn1": -0.24, "Sn2": 0.26}, "mean_basin_volumes_Å3": {"Sr": 21.0, "Ca": 14.3, "Au": 30.9, "Sn": 26.7}}, "structure": {"cell": {"a": 4.748, "c": 11.542}, "sites": [["Sr", "2g", 0, 0.5, 0.2768], ["Ca", "1a", 0, 0, 0], ["Au", "1c", 0.5, 0.5, 0.5], ["Au", "1d", 0, 0, 0.5], ["Au", "2g", 0, 0.5, 0.8563], ["Sn", "1b", 0.5, 0.5, 0], ["Sn", "2g", 0, 0.5, 0.6252]], "relaxed_in": "r²SCAN", "starting_structure": "a calculated one from the Alexandria database"}, "ground_state": {"method": "r²SCAN", "program": "our DFT code", "energy_above_hull_meV_per_atom": 78, "magnetic_order": "none"}, "run_times": {"this_property": ["Our DFT code, r²SCAN single point with Bader charges (10 atoms, 384 k-points): 82 s on 4 vCPUs (Intel Xeon)."]}}